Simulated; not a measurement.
{"formula": "TlPrP2S7", "space_group": "P2_1/c", "property": "refractive index and optical absorption", "method": {"name": "r²SCAN+rVV10 by independent particles, moved to HSE06's gap, without excitons, local fields, phonons or spin–orbit coupling", "program": "our DFT code", "known_error": "We have no test with 4f electrons held in the core, and in our tests on 54 other crystals with direct gaps over 1.2 eV, it missed the refractive index measured below the gap by 3% on average."}, "notes": ["If p, d or f levels of Tl form a band edge, spin–orbit coupling mixes them, which can brighten a weak or forbidden transition, though not one that parity forbids. The 4f electrons of Pr are held in the core, so every transition from or to them is missing, and the real crystal can absorb light below these onsets.", "The onsets share the error of HSE06's gap. In our tests on six semiconductors with 4f electrons in the core, HSE06's gap was narrower than the measured one, mostly an edge of absorption, by 0.35 eV on average and by up to 0.6.", "The remaining notes are on the crystal's structure and ground state.", "Pr is calculated as trivalent, with its 4f electrons held in the core, so their moment and levels are left out. Its PAW file is pslibrary's, regenerated with an added f projector that was set by agreement with VASP.", "The gap in r²SCAN+rVV10 is usually too narrow, but the 4f levels that are left out, above all Pr's and Tb's, can really lie inside a wide gap, and make the real one narrower still.", "The ground state's values with spin–orbit coupling are our DFT code's without it, plus the changes that VASP finds in r²SCAN, since our DFT code can't add it with our PAW files that hold 4f electrons in the core."], "values": {"refractive_index_at_long_wavelengths": 2.39, "electronic_permittivity": 5.73, "refractive_index_at_589_nm": 2.51, "refractive_index_at_589_nm_by_polarisation": {"nearly perpendicular to the bc plane": 2.48, "along b": 2.51, "at 4° from c": 2.55}, "birefringence_at_long_wavelengths": 0.058, "birefringence_at_589_nm": 0.072, "abbe_number": 15, "onset_of_direct_absorption_at_1_per_μm_eV": 3.61, "onset_above_band_gap_eV": 0.24, "onset_of_direct_absorption_at_10_per_μm_eV": 3.94, "direct_absorption_at_589_nm_per_μm": 0, "efficiency_of_an_ideal_solar_cell_0.5_μm_thick_by_direct_absorption_percent": 1.0}, "structure": {"cell": {"a": 9.668, "b": 12.28, "c": 9.052, "beta": 90.42}, "sites": [["Tl", "4e", 0.1044, 0.19, 0.1263], ["Pr", "4e", 0.355, 0.6432, 0.6085], ["P", "4e", 0.2209, 0.5982, 0.9776], ["P", "4e", 0.3108, 0.0387, 0.8006], ["S", "4e", 0.1219, 0.7038, 0.111], ["S", "4e", 0.1246, 0.5539, 0.7903], ["S", "4e", 0.1584, 0.5219, 0.4278], ["S", "4e", 0.2462, 0.0576, 0.5775], ["S", "4e", 0.3492, 0.1959, 0.8545], ["S", "4e", 0.4093, 0.6628, 0.9309], ["S", "4e", 0.479, 0.5601, 0.3178]], "relaxed_in": "r²SCAN+rVV10", "starting_structure": "a calculated one from the Materials Project"}, "ground_state": {"method": "r²SCAN+rVV10", "program": "our DFT code", "energy_above_hull_meV_per_atom": 0, "magnetic_order_without_4f_moments": "none"}, "notes_on_the_results": {"notes": ["Every transition is moved up by 0.64 eV, which makes the least direct gap 3.38 eV, as in HSE06. That is also its band gap, to within 0.02 eV.", "The transition across r²SCAN+rVV10's least direct gap, at Γ, is weak: its Kane energy 2|p|²/m is 0.09 eV, as a mean over polarisations. The first transition at that point whose mean Kane energy is 1 eV or more lies 0.92 eV higher.", "The polarisations' onsets lie close together: their spread, from where one reaches 1 per μm to where all do, is 0.07 eV.", "Up to 10 eV, the mean ε₂, smoothed by 0.1 eV, has a peak of 8.5 at 5.4 eV."]}, "run_times": {"this_property": ["Our DFT code, HSE06 single point with band energies (44 atoms, 4 k-points, bands at 5 k-points): 6.5 min on 32 vCPUs (AMD EPYC).", "Our DFT code, r²SCAN+rVV10 single point with independent-particle optics (44 atoms, 3×3×3 k-mesh, 368 bands, k·p interpolation between the k-points): 83 s on 16 vCPUs (AMD EPYC).", "Our DFT code, r²SCAN+rVV10 single point with independent-particle optics (44 atoms, 3×3×3 k-mesh, 1 k-point for the optics, 106 empty bands): 58 s on 16 vCPUs (AMD EPYC).", "Together these used 4.1 vCPU-hours."]}}